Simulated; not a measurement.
{"formula": "Mn3Rh4Sn", "space_group": "I4/mmm", "property": "magnetic ground state among collinear orders", "method": {"name": "r²SCAN", "program": "dft", "known_error": "On metals of V to Ni other than oxides and halides in our tests, it told rightly whether a magnet has a net moment or is an antiferromagnet in 82 of 96, made strong magnets' net moments 14% too large on average, and gave moments to 13 of 22 that have no magnetic order. Its competing phases and elements may have used any of our builds. Put on one zero, their energies agreed within 0.13 meV per atom in nine of ten, but about one magnetic run in fifty ended in another state."}, "notes": ["The moments are spins alone, and a site's is that within a sphere whose radius is about 0.4 of its atom's shortest bond.", "A label such as Mn1 counts that element's sites, in the structure's order.", "The values with spin–orbit coupling rest on a further run, with no atom moved and the spins started along c. All the others leave it out.", "The polarisation is averaged over about 0.1 eV.", "Moments that are too large can reverse the polarisation's sign, as they do in iron.", "In our tests r²SCAN made most magnetic metals' net moments too large, a few by over half. A weak moment can be several times too large, and even a large one may not be real.", "r²SCAN's large moments on Mn made several metals' volumes over 5% too large in our tests."], "caution": "Some of these results are doubtful; see the notes after them.", "values": {"magnetic_order": "ferromagnetic", "kind_of_order_is_decided_in_this_method": true, "net_moment_μB_per_formula_unit": 13.64, "magnetisation_T": 1.36, "site_moments_μB": {"Mn1": 3.96, "Mn2": 3.91, "Rh": 0.48, "Sn": -0.04}, "spin_polarisation_at_fermi_level_percent": 45, "with_spin_orbit": {"sizes_of_spin_moments_μB": {"Mn": 3.92, "Rh": 0.47}, "net_spin_moment_μB_per_formula_unit": 13.58}, "without_it_on_the_same_k_points": {"sizes_of_spin_moments_μB": {"Mn": 3.92, "Rh": 0.47}, "net_spin_moment_μB_per_formula_unit": 13.59}, "list_of_orders": [{"order": "parallel spins", "energy_meV_per_magnetic_atom": 0}, {"order": "spins opposed in half of the Mn1–Mn2 pairs at 3.06 Å and none of the Mn2–Mn2 pairs at 3.08 Å", "energy_meV_per_magnetic_atom": 46}, {"order": "spins opposed in none of the Mn1–Mn2 pairs at 3.06 Å and half of the Mn2–Mn2 pairs at 3.08 Å", "energy_meV_per_magnetic_atom": 47}, {"order": "spins opposed in all of the Mn1–Mn2 pairs at 3.06 Å and half of the Mn2–Mn2 pairs at 3.08 Å", "energy_meV_per_magnetic_atom": 53}]}, "structure": {"cell": {"a": 4.357, "c": 12.341}, "sites": [["Mn", "2a", 0, 0, 0], ["Mn", "4e", 0, 0, 0.2482], ["Rh", "8g", 0, 0.5, 0.1275], ["Sn", "2b", 0, 0, 0.5]], "relaxed_in": "r²SCAN", "starting_structure": "a calculated one from the Alexandria database"}, "ground_state": {"method": "r²SCAN", "program": "dft", "energy_above_hull_meV_per_atom": 0}, "notes_on_the_results": {"notes": ["By their coarse meshes of k-points, the list's energies can be several meV off.", "This is the lowest state found from 12 collinear starts. The list's distances and energies, per Mn, are from rougher runs with fewer k-points, on the structure relaxed from parallel spins. With the two compared states relaxed and with the full k-points, the best other state lies 46 meV per Mn higher. The list leaves out further states, from +51 up."]}}